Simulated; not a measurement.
{"series": "Responses to fields and strains: HfO2 with 2n Y on cation sites and n W on cation sites, in a cell of 32 formula units, stress-free", "what_changes": "the number n", "about": "These values are gathered from the members' own records, and the series may have further members that aren't given here. A pair of members is compared in the methods that have both. The methods disagree on it if two put it in opposite orders, each by more than any stated margin, and it's otherwise too close to tell if one is within that margin. Signs are counted likewise. A percentage is null where the mean size is within the margin. Agreement between methods doesn't show that they're right.", "quantities": [{"quantity": "the polar phase's mean static permittivity", "methods_and_checks": ["DFT, for one domain at 0 K, from structures that the learned potential PET-MAD proposed. Each functional has its own relaxations. Against measurements, the static permittivity of stress-free cells in r²SCAN+rVV10 had errors of −31 to +145% (8 values) in HfO2 and its alloys and −11 to +27% (6 values) in ZrO2 and its alloys."], "members": [{"member": "n = 0 (Hf32O64)", "r²SCAN+rVV10": 20.9, "r²SCAN": 21.6, "PBEsol": 22.3, "LDA": 21.1, "HSE06": 20.8}, {"member": "n = 1 (Hf29Y2WO64)", "r²SCAN+rVV10": 21.8, "r²SCAN": 22.6, "PBEsol": 23.2, "LDA": 21.8, "HSE06": 21.8}, {"member": "n = 2 (Hf26Y4W2O64)", "r²SCAN+rVV10": 22.6, "r²SCAN": 23.5, "PBEsol": 24.1, "LDA": 22.7, "HSE06": 22.8}], "agreement": {"margin": 0.2, "all methods": {"on_each_member's_sign": {"agree": 3, "disagree": 0}, "on_each_pair's_order": {"agree": 3, "disagree": 0}}, "r²SCAN against r²SCAN+rVV10": {"on_each_member's_sign": {"agree": 3, "disagree": 0}, "on_each_pair's_order": {"agree": 3, "disagree": 0}, "mean_difference": 0.8, "mean_absolute_difference_as_percent_of_the_mean_size": 3.7, "mean_absolute_difference_in_changes_between_members_as_percent_of_their_mean_size": 11.8}, "PBEsol against r²SCAN+rVV10": {"on_each_member's_sign": {"agree": 3, "disagree": 0}, "on_each_pair's_order": {"agree": 3, "disagree": 0}, "mean_difference": 1.43, "mean_absolute_difference_as_percent_of_the_mean_size": 6.6, "mean_absolute_difference_in_changes_between_members_as_percent_of_their_mean_size": 5.9}, "LDA against r²SCAN+rVV10": {"on_each_member's_sign": {"agree": 3, "disagree": 0}, "on_each_pair's_order": {"agree": 3, "disagree": 0}, "mean_difference": 0.1, "mean_absolute_difference_as_percent_of_the_mean_size": 0.5, "mean_absolute_difference_in_changes_between_members_as_percent_of_their_mean_size": 11.8}, "HSE06 against r²SCAN+rVV10": {"on_each_member's_sign": {"agree": 3, "disagree": 0}, "on_each_pair's_order": {"agree": 3, "disagree": 0}, "mean_difference": 0.0333, "mean_absolute_difference_as_percent_of_the_mean_size": 0.5, "mean_absolute_difference_in_changes_between_members_as_percent_of_their_mean_size": 17.6}}}, {"quantity": "the polar phase's e33, in C/m²", "methods_and_checks": ["DFT, for one domain at 0 K, from structures that the learned potential PET-MAD proposed. Each functional has its own relaxations. Signs are for an axis along the polarisation, as counted from the fluorite structure. This quantity wasn't checked against measurements in HfO2 or ZrO2."], "members": [{"member": "n = 0 (Hf32O64)", "r²SCAN+rVV10": -1.4, "r²SCAN": -1.27, "PBEsol": -1.34, "LDA": -1.47, "HSE06": -1.3}, {"member": "n = 1 (Hf29Y2WO64)", "r²SCAN+rVV10": -1.45, "r²SCAN": -1.36, "PBEsol": -1.38, "LDA": -1.5, "HSE06": -1.37}, {"member": "n = 2 (Hf26Y4W2O64)", "r²SCAN+rVV10": -1.65, "r²SCAN": -1.57, "PBEsol": -1.56, "LDA": -1.67, "HSE06": -1.57}], "agreement": {"margin": 0.015, "all methods": {"on_each_member's_sign": {"agree": 3, "disagree": 0}, "on_each_pair's_order": {"agree": 3, "disagree": 0}}, "r²SCAN against r²SCAN+rVV10": {"on_each_member's_sign": {"agree": 3, "disagree": 0}, "on_each_pair's_order": {"agree": 3, "disagree": 0}, "mean_difference": 0.1, "mean_absolute_difference_as_percent_of_the_mean_size": 6.7, "mean_absolute_difference_in_changes_between_members_as_percent_of_their_mean_size": 20.0}, "PBEsol against r²SCAN+rVV10": {"on_each_member's_sign": {"agree": 3, "disagree": 0}, "on_each_pair's_order": {"agree": 3, "disagree": 0}, "mean_difference": 0.0733, "mean_absolute_difference_as_percent_of_the_mean_size": 4.9, "mean_absolute_difference_in_changes_between_members_as_percent_of_their_mean_size": 12.0}, "LDA against r²SCAN+rVV10": {"on_each_member's_sign": {"agree": 3, "disagree": 0}, "on_each_pair's_order": {"agree": 3, "disagree": 0}, "mean_difference": -0.0467, "mean_absolute_difference_as_percent_of_the_mean_size": 3.1, "mean_absolute_difference_in_changes_between_members_as_percent_of_their_mean_size": 20.0}, "HSE06 against r²SCAN+rVV10": {"on_each_member's_sign": {"agree": 3, "disagree": 0}, "on_each_pair's_order": {"agree": 3, "disagree": 0}, "mean_difference": 0.0867, "mean_absolute_difference_as_percent_of_the_mean_size": 5.8, "mean_absolute_difference_in_changes_between_members_as_percent_of_their_mean_size": 8.0}}}, {"quantity": "the polar phase's d33 with its plane clamped, in pm/V", "methods_and_checks": ["DFT, for one domain at 0 K, from structures that the learned potential PET-MAD proposed. Each functional has its own relaxations. Signs are for an axis along the polarisation, as counted from the fluorite structure. This quantity wasn't checked against measurements in HfO2 or ZrO2."], "members": [{"member": "n = 0 (Hf32O64)", "r²SCAN+rVV10": -3.42, "r²SCAN": -3.1, "PBEsol": -3.42, "LDA": -3.64, "HSE06": -3.11}, {"member": "n = 1 (Hf29Y2WO64)", "r²SCAN+rVV10": -3.73, "r²SCAN": -3.46, "PBEsol": -3.69, "LDA": -3.88, "HSE06": -3.44}, {"member": "n = 2 (Hf26Y4W2O64)", "r²SCAN+rVV10": -4.52, "r²SCAN": -4.33, "PBEsol": -4.45, "LDA": -4.57, "HSE06": -4.26}], "agreement": {"margin": 0.05, "all methods": {"on_each_member's_sign": {"agree": 3, "disagree": 0}, "on_each_pair's_order": {"agree": 3, "disagree": 0}}, "r²SCAN against r²SCAN+rVV10": {"on_each_member's_sign": {"agree": 3, "disagree": 0}, "on_each_pair's_order": {"agree": 3, "disagree": 0}, "mean_difference": 0.26, "mean_absolute_difference_as_percent_of_the_mean_size": 6.7, "mean_absolute_difference_in_changes_between_members_as_percent_of_their_mean_size": 11.8}, "PBEsol against r²SCAN+rVV10": {"on_each_member's_sign": {"agree": 3, "disagree": 0}, "on_each_pair's_order": {"agree": 3, "disagree": 0}, "mean_difference": 0.0367, "mean_absolute_difference_as_percent_of_the_mean_size": 0.9, "mean_absolute_difference_in_changes_between_members_as_percent_of_their_mean_size": 6.4}, "LDA against r²SCAN+rVV10": {"on_each_member's_sign": {"agree": 3, "disagree": 0}, "on_each_pair's_order": {"agree": 3, "disagree": 0}, "mean_difference": -0.14, "mean_absolute_difference_as_percent_of_the_mean_size": 3.6, "mean_absolute_difference_in_changes_between_members_as_percent_of_their_mean_size": 15.5}, "HSE06 against r²SCAN+rVV10": {"on_each_member's_sign": {"agree": 3, "disagree": 0}, "on_each_pair's_order": {"agree": 3, "disagree": 0}, "mean_difference": 0.287, "mean_absolute_difference_as_percent_of_the_mean_size": 7.4, "mean_absolute_difference_in_changes_between_members_as_percent_of_their_mean_size": 4.5}}}, {"quantity": "the tetragonal phase's mean static permittivity", "methods_and_checks": ["DFT, for one domain at 0 K, from structures that the learned potential PET-MAD proposed. Each functional has its own relaxations. Against measurements, the static permittivity of stress-free cells in r²SCAN+rVV10 had errors of −31 to +145% (8 values) in HfO2 and its alloys and −11 to +27% (6 values) in ZrO2 and its alloys."], "members": [{"member": "n = 0 (Hf32O64)", "r²SCAN+rVV10": 79.6, "r²SCAN": 122.1, "PBEsol": 85.4, "LDA": 56.2, "HSE06": 81.3}, {"member": "n = 1 (Hf29Y2WO64)", "note": "In every method the tetragonal cell has distorted with the cell's own period, and only 34 to 76% of the Hf and Zr that could have eight bonds keep them. That can halve its permittivity. The tetragonal phase's atoms moved further after its cell was relaxed, which leaves a stress of 2.5 GPa in PBEsol.", "r²SCAN+rVV10": 47.2, "r²SCAN": 56.5, "PBEsol": 32.4, "LDA": 29.2, "HSE06": 45.0}, {"member": "n = 2 (Hf26Y4W2O64)", "note": "In every method the tetragonal cell has distorted with the cell's own period, and only 35 to 38% of the Hf and Zr that could have eight bonds keep them. That can halve its permittivity.", "r²SCAN+rVV10": 28.4, "r²SCAN": 30.4, "PBEsol": 30.4, "LDA": 28.2, "HSE06": 29.0}], "agreement": {"margin": 0.6, "all methods": {"on_each_member's_sign": {"agree": 3, "disagree": 0}, "on_each_pair's_order": {"agree": 3, "disagree": 0}}, "r²SCAN against r²SCAN+rVV10": {"on_each_member's_sign": {"agree": 3, "disagree": 0}, "on_each_pair's_order": {"agree": 3, "disagree": 0}, "mean_difference": 17.9, "mean_absolute_difference_as_percent_of_the_mean_size": 34.7, "mean_absolute_difference_in_changes_between_members_as_percent_of_their_mean_size": 79.1}, "PBEsol against r²SCAN+rVV10": {"on_each_member's_sign": {"agree": 3, "disagree": 0}, "on_each_pair's_order": {"agree": 3, "disagree": 0}, "mean_difference": -2.33, "mean_absolute_difference_as_percent_of_the_mean_size": 14.6, "mean_absolute_difference_in_changes_between_members_as_percent_of_their_mean_size": 40.2}, "LDA against r²SCAN+rVV10": {"on_each_member's_sign": {"agree": 3, "disagree": 0}, "on_each_pair's_order": {"agree": 3, "disagree": 0}, "mean_difference": -13.9, "mean_absolute_difference_as_percent_of_the_mean_size": 26.8, "mean_absolute_difference_in_changes_between_members_as_percent_of_their_mean_size": 45.3}, "HSE06 against r²SCAN+rVV10": {"on_each_member's_sign": {"agree": 3, "disagree": 0}, "on_each_pair's_order": {"agree": 3, "disagree": 0}, "mean_difference": 0.0333, "mean_absolute_difference_as_percent_of_the_mean_size": 2.9, "mean_absolute_difference_in_changes_between_members_as_percent_of_their_mean_size": 7.6}}}, {"quantity": "the monoclinic phase's mean static permittivity", "methods_and_checks": ["DFT, for one domain at 0 K, from structures that the learned potential PET-MAD proposed. Each functional has its own relaxations. Against measurements, the static permittivity of stress-free cells in r²SCAN+rVV10 had errors of −31 to +145% (8 values) in HfO2 and its alloys and −11 to +27% (6 values) in ZrO2 and its alloys."], "members": [{"member": "n = 0 (Hf32O64)", "r²SCAN+rVV10": 17.3, "r²SCAN": 17.6, "PBEsol": 18.2, "LDA": 17.5, "HSE06": 17.0}, {"member": "n = 1 (Hf29Y2WO64)", "r²SCAN+rVV10": 17.9, "r²SCAN": 18.4, "PBEsol": 18.9, "LDA": 18.0, "HSE06": 17.7}, {"member": "n = 2 (Hf26Y4W2O64)", "r²SCAN+rVV10": 18.5, "r²SCAN": 19.1, "PBEsol": 19.6, "LDA": 18.5, "HSE06": 18.5}], "agreement": {"margin": 0.2, "all methods": {"on_each_member's_sign": {"agree": 3, "disagree": 0}, "on_each_pair's_order": {"agree": 3, "disagree": 0}}, "r²SCAN against r²SCAN+rVV10": {"on_each_member's_sign": {"agree": 3, "disagree": 0}, "on_each_pair's_order": {"agree": 3, "disagree": 0}, "mean_difference": 0.467, "mean_absolute_difference_as_percent_of_the_mean_size": 2.6, "mean_absolute_difference_in_changes_between_members_as_percent_of_their_mean_size": 25.0}, "PBEsol against r²SCAN+rVV10": {"on_each_member's_sign": {"agree": 3, "disagree": 0}, "on_each_pair's_order": {"agree": 3, "disagree": 0}, "mean_difference": 1.0, "mean_absolute_difference_as_percent_of_the_mean_size": 5.6, "mean_absolute_difference_in_changes_between_members_as_percent_of_their_mean_size": 16.7}, "LDA against r²SCAN+rVV10": {"on_each_member's_sign": {"agree": 3, "disagree": 0}, "on_each_pair's_order": {"agree": 3, "disagree": 0}, "mean_difference": 0.1, "mean_absolute_difference_as_percent_of_the_mean_size": 0.6, "mean_absolute_difference_in_changes_between_members_as_percent_of_their_mean_size": 16.7}, "HSE06 against r²SCAN+rVV10": {"on_each_member's_sign": {"agree": 3, "disagree": 0}, "on_each_pair's_order": {"agree": 3, "disagree": 0}, "mean_difference": -0.167, "mean_absolute_difference_as_percent_of_the_mean_size": 0.9, "mean_absolute_difference_in_changes_between_members_as_percent_of_their_mean_size": 25.0}}}]}